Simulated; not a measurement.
{"formula": "KNaMg2P2", "space_group": "P4mm", "property": "effective masses", "method": {"name": "r²SCAN without spin–orbit coupling or phonons, as the bare bands' conductivity masses, averaged over each edge's carriers at 300 K", "program": "The DFT code and BoltzTraP2 26.3.1", "known_error": "In our tests against HSE06 with spin–orbit coupling, r²SCAN's mean masses were 8% off for the electrons of 12 semiconductors and 13% off for the holes of nine, which were mostly too light."}, "notes": ["A carrier's mass is the harmonic mean over directions.", "The distance to the next band is the least at one k-point, among the states within 0.1 eV of the edge.", "Values are capped at 50 mₑ. A heavier mass is only rough, and the interpolation's noise can make it far too light.", "The remaining notes are on the crystal's structure and ground state.", "The gap in r²SCAN is typically 20 to 30% too narrow, by our tests."], "structure": {"cell": {"a": 4.38, "c": 7.285}, "sites": [["K", "1a", 0, 0, 0], ["Na", "1b", 0.5, 0.5, 0.277], ["Mg", "2c", 0.5, 0, 0.6309], ["P", "1a", 0, 0, 0.4361], ["P", "1b", 0.5, 0.5, 0.8267]], "relaxed_in": "r²SCAN", "starting_structure": "a calculated one from the Open Quantum Materials Database"}, "values": {"electron_mass_mₑ": 0.27, "electron_masses_by_direction_mₑ": {"in the ab plane": 0.24, "along c": 0.39}, "electron_density_of_states_mass_mₑ": 0.27, "effective_density_of_conduction_states_at_300_K_per_cm3": 3.5e+18, "conduction_bottom_at": "Γ", "distance_to_the_next_conduction_band_eV": 0.89, "hole_mass_mₑ": 0.96, "hole_masses_by_direction_mₑ": {"in the ab plane": 0.64, "along c": "over 50"}, "hole_density_of_states_mass_mₑ": 6.0, "effective_density_of_valence_states_at_300_K_per_cm3": 3.7e+20, "valence_top_at": "Z", "distance_to_the_next_valence_band_eV": 0.0}, "ground_state": {"method": "r²SCAN", "program": "dft", "energy_above_hull_meV_per_atom": 20, "magnetic_order": "none"}, "notes_on_the_results": {"notes": ["The valence band comes within 0.02 eV of its top at Γ too.", "Holes, whose edge lies at Z: 0.64 mₑ in the ab plane and over 93 along c, with a harmonic mean of 0.96. Their band comes within 0.02 eV of that edge at Γ, where the gap counts as direct. Their density-of-states mass, with all bands and valleys, is 5.97 mₑ. Two bands meet at the edge, to within 5 meV."]}, "run_times": {"this_property": ["r²SCAN single point with band energies, 5 runs (6 atoms, 64 k-points): from 6 s (bands at 1 k-point) to 17 s (bands at 251 k-points) on 4 vCPUs, summing to 59 s.", "r²SCAN single point with band energies, 2 runs (6 atoms, 64 k-points, bands at 320 k-points): 9 to 10 s each on 16 vCPUs (Intel Xeon).", "BoltzTraP2, band interpolation and Boltzmann transport (6 atoms, 4 bands, 748 irreducible k-points): 28 s on 4 vCPUs (Intel Xeon).", "Together these used 11 vCPU-minutes."]}}